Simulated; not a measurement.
{"material": "amorphous SiO₂/largely crystalline HfO₂ with an oxide layer of 50% Sm and 50% Sr", "family": "dipole layers between amorphous silica and largely crystalline hafnia", "design": {"dopant": "Sm", "codopant": "Sr", "share": 50}, "added_cations_1e14_per_cm2": {"Sm": 3.63, "Sr": 3.63}, "method": "Learned potentials made this structure. NEP89 quenched the two films, and PET-MAD relaxed them, and then, with every mass set to 25 u, melted the middle of the stack at 5000 K, held it at 3200 K for 4.5 ps, cooled it to 1400 K in 9 ps and then to 100 K, and relaxed it. r²SCAN in our DFT code at 500 eV (PAW, Γ point, dipole correction) then relaxed it for up to 12 steps, towards 0.12 eV/Å. Atoms tagged 0 stayed where the potentials put them, and those tagged 2 moved as one body. The undoped stacks' and crystalline oxides' values were calculated beforehand in our DFT code, with the same PAW files. A threshold shift is the vacuum step of a blank, which is the same stack with a layer of HfO₂, less this stack's. The learned potential is poor for open 4f shells, so it melted Y in place of Sm, and only the DFT relaxation tells the two apart. There Sm is trivalent, with its 4f electrons held in the core, so their levels are left out of the gap.", "check_against_measurements": "This method missed its check: for six elements, differences between mean shifts were 0.32 V off, where 0.25 was allowed and predicting no change gives 0.44. That supports a large change's direction, and not its size. The other quantities are unchecked. No measured shift was compared for Sm. Measured with Sr alone, in other stacks: the most negative of five caps of unknown dose (Kirsch et al., Applied Physics Letters, 2008), whose shifts were 0.25 to 0.6 V in size (Sivasubramani et al., VLSI Symposium 2007).", "limits": "There is no silicon channel, gate metal or fixed charge, and the layer was put at the interface by hand. The potentials have no explicit long-range electrostatics. PET-MAD's energies favour large dipoles more than r²SCAN's do, so it probably exaggerates differences between layers. The slab's free faces can set its gap. The melt's height is fixed by an assumed volume for each oxide, which the added thickness mostly repeats.", "note": "This is one small glass. Its step scatters from glass to glass by 0.6 to 1.2 V, depending on the layer, so only the mean of many is a prediction. A state's shares are as our DFT code divides it among the atoms, and another division would give other shares.", "caution": "Some of these results are doubtful; see the notes after them.", "zero_of_the_shifts": "The blank only adds HfO₂ to HfO₂, which should shift nothing, yet its vacuum step lies 0.26 ± 0.05 V from that of the stack with no layer, for an unknown cause. So the zero of these shifts is unsure by about that much, and those from the blank were mostly more negative than the measured ones.", "threshold_shift_of_all_cells_V": {"mean": -0.923, "standard_error": 0.067, "cells": 128, "mean_from_the_stack_with_no_layer": -0.659}, "r2SCAN": {"vacuum_step_hafnia_less_silica_eV": -0.477, "slab_gap_eV": 3.892, "highest_filled_state_shares": {"O": 0.95, "Si": 0.0, "Hf": 0.03, "Sm": 0.01, "Sr": 0.01}, "lowest_empty_state_shares": {"O": 0.69, "Si": 0.19, "Hf": 0.01, "Sm": 0.08, "Sr": 0.03}, "threshold_shift_V": -0.946, "largest_force_left_eV_per_angstrom": 0.104, "dopants": {"Sm": {"effective_coordination_number": 4.84, "oxygen_bond_angstrom": 2.285, "share_of_its_oxygens_on_Si": 0.55, "share_of_its_oxygens_on_Hf": 0.5}, "Sr": {"effective_coordination_number": 5.87, "oxygen_bond_angstrom": 2.58, "share_of_its_oxygens_on_Si": 0.57, "share_of_its_oxygens_on_Hf": 0.61}}, "Si_O_Si_bridges": 40, "oxygens_on_one_Si": 15, "O_O_bonds": 0}, "structure_from_the_learned_potentials": {"cell_angstrom": [10.5, 10.5, 29.0], "elements": "O O Si O O O O O O Si Si O Si Si Si O O O Si O O O Si O O O Si Si O O Si O O O Si O Si O O Si O O O O O Si O Si O Si Si O O Si Si Si O O O O O Si O O O O Si Si O O O O Hf Hf O Hf O O Hf O Hf O O Hf Hf O Hf O Hf O O O O O O Hf O O O O O Hf O Hf O O Hf Hf O O Hf O O O O O O O O O Hf O O O O Hf O O Hf Hf Hf O O Hf O Hf Hf O O O O O Hf O O O O O Sm O Sr Sr O Sm O Sr Sm O O Sm Sr O", "tags": "100001000111110101000100000111101001000111011101100111001001000100101010111212121111222121222211111122111121212122212122121122121111222222221122111111111111111111", "positions_angstrom": [[5.339, 4.193, 10.216], [2.27, 1.735, 8.37], [4.449, 5.534, 6.172], [8.019, 7.15, 5.18], [8.524, 3.012, 6.404], [10.019, 5.442, 10.41], [5.318, 6.712, 5.431], [0.569, 9.319, 8.62], [6.514, 10.289, 7.67], [3.125, 0.875, 9.492], [2.802, 9.278, 12.959], [5.798, 8.798, 9.809], [7.305, 9.643, 13.313], [8.309, 2.388, 15.483], [6.81, 8.898, 8.487], [9.456, 2.85, 16.547], [5.598, 1.404, 5.807], [8.325, 9.042, 9.116], [6.651, 0.181, 6.072], [6.735, 7.722, 7.377], [9.37, 0.597, 7.823], [6.806, 2.136, 16.198], [8.494, 4.187, 7.517], [1.124, 5.967, 8.295], [9.398, 8.479, 6.87], [2.342, 7.92, 7.148], [1.857, 1.486, 6.782], [10.021, 3.732, 10.124], [4.638, 1.168, 9.956], [3.678, 0.119, 12.63], [7.438, 4.953, 13.967], [7.057, 4.287, 8.217], [3.966, 5.408, 12.297], [2.818, 5.676, 6.078], [5.484, 4.293, 8.562], [1.694, 6.596, 13.171], [4.62, 2.615, 6.304], [8.17, 0.663, 5.635], [8.886, 5.684, 7.1], [5.425, 8.13, 11.25], [3.14, 9.114, 14.508], [5.811, 6.594, 10.988], [1.88, 10.378, 6.55], [3.728, 8.046, 11.91], [1.206, 3.843, 10.032], [1.074, 5.464, 9.816], [4.791, 5.529, 7.767], [2.801, 6.513, 12.061], [4.182, 2.562, 12.462], [1.972, 9.331, 7.783], [1.638, 6.504, 6.828], [8.509, 6.105, 13.655], [10.165, 3.217, 19.835], [5.393, 5.159, 11.578], [9.27, 1.555, 6.5], [6.573, 7.714, 5.758], [6.735, 0.631, 12.927], [0.367, 1.914, 6.223], [4.869, 4.063, 5.572], [9.299, 2.722, 11.089], [4.868, 2.918, 7.906], [9.285, 6.987, 6.218], [3.149, 9.836, 8.775], [6.492, 4.493, 12.562], [9.59, 3.572, 8.545], [6.321, 9.27, 5.285], [2.892, 1.586, 12.348], [9.541, 9.507, 8.126], [2.234, 1.201, 10.865], [3.066, 2.214, 5.985], [2.182, 6.359, 10.578], [0.346, 6.641, 5.827], [4.779, 4.508, 19.731], [8.473, 4.509, 19.694], [10.1, 0.439, 19.916], [3.162, 0.69, 22.283], [3.777, 8.013, 16.902], [8.412, 9.782, 21.804], [4.912, 9.52, 19.712], [6.66, 7.377, 23.818], [9.967, 1.783, 18.304], [3.159, 3.148, 19.803], [8.233, 0.315, 17.876], [6.607, 1.504, 18.276], [10.161, 5.938, 22.294], [3.158, 4.564, 23.768], [8.415, 3.273, 23.391], [0.098, 0.304, 16.833], [4.913, 8.525, 23.389], [6.681, 0.515, 20.12], [1.413, 7.054, 22.002], [4.91, 1.809, 21.998], [4.912, 7.056, 22.0], [3.16, 9.814, 23.751], [10.155, 5.728, 20.211], [8.441, 9.506, 19.55], [1.113, 5.443, 18.111], [4.961, 0.258, 18.051], [6.621, 8.509, 19.354], [8.837, 8.392, 17.666], [10.16, 7.376, 23.817], [3.162, 5.937, 22.295], [5.205, 2.979, 18.406], [1.395, 4.183, 19.657], [10.146, 8.389, 19.914], [3.044, 5.098, 16.313], [6.661, 5.94, 22.292], [3.254, 1.658, 18.346], [10.166, 2.124, 23.811], [1.338, 7.959, 18.005], [8.412, 8.528, 23.389], [8.008, 2.773, 18.843], [8.417, 4.532, 21.812], [1.416, 1.808, 21.992], [1.407, 9.78, 21.804], [1.379, 2.581, 18.097], [6.664, 9.82, 23.761], [3.311, 8.338, 19.748], [4.917, 9.781, 21.805], [10.166, 4.566, 23.769], [1.614, 9.39, 19.657], [3.162, 2.12, 23.818], [6.38, 5.268, 15.167], [8.791, 9.297, 12.792], [4.907, 4.53, 21.812], [4.911, 3.273, 23.393], [3.624, 2.143, 16.351], [6.662, 4.567, 23.763], [3.041, 6.484, 17.804], [9.077, 9.805, 16.081], [10.14, 6.902, 18.51], [3.108, 5.673, 20.011], [8.41, 7.057, 22.0], [10.164, 0.689, 22.285], [6.662, 2.126, 23.814], [1.412, 8.524, 23.389], [6.662, 0.691, 22.286], [3.164, 7.374, 23.82], [10.161, 9.818, 23.76], [8.413, 1.808, 21.998], [10.394, 8.539, 15.255], [3.238, 0.438, 20.205], [1.414, 3.272, 23.39], [1.412, 4.528, 21.809], [1.733, 1.896, 13.409], [8.524, 5.729, 18.124], [8.86, 1.003, 14.825], [6.636, 5.274, 20.208], [5.906, 1.99, 11.422], [8.154, 3.508, 14.306], [10.178, 0.895, 12.448], [1.446, 3.274, 15.654], [2.21, 10.449, 18.061], [4.91, 4.054, 16.337], [4.946, 5.611, 18.034], [6.648, 7.167, 17.108], [10.168, 7.6, 13.308], [7.18, 9.351, 14.946], [1.266, 9.245, 12.54], [1.867, 9.215, 16.29], [4.981, 0.378, 15.036], [6.182, 8.692, 12.525]]}, "structure_after_r2SCAN": {"cell_angstrom": [10.5, 10.5, 29.0], "elements": "O O Si O O O O O O Si Si O Si Si Si O O O Si O O O Si O O O Si Si O O Si O O O Si O Si O O Si O O O O O Si O Si O Si Si O O Si Si Si O O O O O Si O O O O Si Si O O O O Hf Hf O Hf O O Hf O Hf O O Hf Hf O Hf O Hf O O O O O O Hf O O O O O Hf O Hf O O Hf Hf O O Hf O O O O O O O O O Hf O O O O Hf O O Hf Hf Hf O O Hf O Hf Hf O O O O O Hf O O O O O Sm O Sr Sr O Sm O Sr Sm O O Sm Sr O", "tags": "100001000111110101000100000111101001000111011101100111001001000100101010111212121111222121222211111122111121212122212122121122121111222222221122111111111111111111", "positions_angstrom": [[5.3, 4.078, 10.156], [2.27, 1.735, 8.37], [4.449, 5.534, 6.172], [8.019, 7.15, 5.18], [8.524, 3.012, 6.404], [10.321, 5.341, 10.52], [5.318, 6.712, 5.431], [0.569, 9.319, 8.62], [6.514, 10.289, 7.67], [3.19, 0.875, 9.441], [3.004, 9.02, 12.543], [5.805, 8.716, 9.749], [7.531, 9.302, 13.037], [8.56, 1.783, 15.044], [6.81, 8.898, 8.487], [9.682, 2.258, 16.118], [5.598, 1.404, 5.807], [8.326, 9.053, 9.116], [6.651, 0.181, 6.072], [6.735, 7.722, 7.377], [9.37, 0.597, 7.823], [7.075, 1.496, 15.744], [8.494, 4.187, 7.517], [1.124, 5.967, 8.295], [9.398, 8.479, 6.87], [2.342, 7.92, 7.148], [1.857, 1.486, 6.782], [10.159, 3.627, 10.085], [4.715, 1.142, 9.829], [3.864, -0.118, 12.312], [7.773, 4.419, 13.639], [7.057, 4.287, 8.217], [4.353, 5.296, 12.345], [2.818, 5.676, 6.078], [5.484, 4.293, 8.562], [1.924, 6.295, 12.929], [4.62, 2.615, 6.304], [8.17, 0.663, 5.635], [8.886, 5.684, 7.1], [5.571, 7.888, 11.111], [3.428, 8.662, 14.024], [6.098, 6.395, 10.785], [1.88, 10.378, 6.55], [3.908, 7.78, 11.582], [1.309, 3.662, 9.807], [1.3, 5.282, 9.737], [4.791, 5.529, 7.767], [3.102, 6.228, 11.919], [4.332, 2.358, 12.508], [1.972, 9.331, 7.783], [1.638, 6.504, 6.828], [8.852, 5.531, 13.312], [10.437, 2.578, 19.34], [5.66, 4.996, 11.46], [9.27, 1.555, 6.5], [6.573, 7.714, 5.758], [6.923, 0.278, 12.73], [0.367, 1.914, 6.223], [4.869, 4.063, 5.572], [9.488, 2.575, 11.024], [4.868, 2.918, 7.906], [9.285, 6.987, 6.218], [3.149, 9.836, 8.775], [6.786, 4.144, 12.236], [9.59, 3.572, 8.545], [6.321, 9.27, 5.285], [3.069, 1.367, 12.293], [9.541, 9.507, 8.126], [2.328, 1.181, 10.814], [3.066, 2.214, 5.985], [2.619, 5.924, 10.401], [0.346, 6.641, 5.827], [5.06, 3.86, 19.204], [8.755, 3.866, 19.166], [10.386, -0.229, 19.424], [3.457, 0.006, 21.745], [4.139, 7.422, 16.409], [8.707, 9.098, 21.267], [5.2, 8.853, 19.178], [6.956, 6.693, 23.28], [10.224, 1.138, 17.852], [3.436, 2.505, 19.304], [8.512, -0.325, 17.421], [6.875, 0.86, 17.805], [10.457, 5.254, 21.757], [3.453, 3.88, 23.23], [8.71, 2.589, 22.853], [0.351, -0.282, 16.349], [5.208, 7.841, 22.851], [6.943, -0.162, 19.604], [1.708, 6.37, 21.464], [5.206, 1.125, 21.46], [5.207, 6.372, 21.462], [3.455, 9.13, 23.213], [10.46, 5.072, 19.667], [8.734, 8.829, 19.059], [1.396, 4.764, 17.542], [5.242, -0.402, 17.508], [6.916, 7.843, 18.856], [9.134, 7.751, 17.183], [10.455, 6.692, 23.279], [3.457, 5.253, 21.757], [5.47, 2.311, 17.92], [1.676, 3.538, 19.134], [10.443, 7.714, 19.402], [3.327, 4.593, 15.759], [6.956, 5.256, 21.754], [3.506, 1.011, 17.867], [10.461, 1.44, 23.273], [1.646, 7.285, 17.508], [8.707, 7.844, 22.852], [8.264, 2.116, 18.389], [8.712, 3.848, 21.274], [1.711, 1.124, 21.455], [1.702, 9.096, 21.266], [1.637, 1.934, 17.642], [6.959, 9.136, 23.223], [3.612, 7.66, 19.213], [5.212, 9.097, 21.267], [10.462, 3.882, 23.231], [1.902, 8.703, 19.157], [3.457, 1.436, 23.28], [6.74, 4.766, 14.818], [8.922, 8.931, 12.328], [5.203, 3.846, 21.274], [5.206, 2.589, 22.855], [3.825, 1.489, 15.901], [6.958, 3.883, 23.225], [3.359, 5.901, 17.295], [9.32, 9.208, 15.652], [10.436, 6.234, 17.979], [3.383, 5.015, 19.483], [8.706, 6.373, 21.462], [10.459, 0.005, 21.747], [6.957, 1.442, 23.276], [1.707, 7.84, 22.851], [6.957, 0.007, 21.748], [3.46, 6.69, 23.283], [10.456, 9.134, 23.222], [8.708, 1.124, 21.46], [10.56, 7.964, 14.736], [3.558, -0.239, 19.68], [1.71, 2.589, 22.853], [1.707, 3.845, 21.272], [1.87, 1.514, 13.331], [8.84, 5.059, 17.573], [9.136, 0.426, 14.363], [6.925, 4.637, 19.664], [6.114, 1.8, 11.361], [8.372, 2.912, 13.869], [10.406, 0.56, 12.155], [1.603, 2.896, 15.365], [2.44, 9.812, 17.595], [5.156, 3.401, 15.767], [5.222, 4.965, 17.521], [6.941, 6.524, 16.653], [10.299, 7.11, 12.69], [7.453, 8.873, 14.634], [1.489, 8.973, 12.093], [2.053, 8.624, 15.754], [5.211, -0.358, 14.865], [6.28, 8.377, 12.429]]}, "notes_on_the_results": {"known_limit": "Where our DFT code holds a lanthanide's 4f shell in the core, it uses pslibrary's PAW files with an added f projector. That projector was set by agreement with VASP, so a repeat in VASP isn't wholly independent. "}, "run_times": ["melt and quench of 2 cells with the learned potential PET-MAD, 64 runs (162 atoms): 2,085 to 5,682 s each on 4 vCPUs (AMD EPYC, Intel Xeon).", "r²SCAN relaxation in our DFT code, 128 runs (162 atoms): 158 to 825 s each on 16 vCPUs (AMD EPYC, Intel Xeon).", "HSE06 single point in our DFT code, 4 runs (162 atoms): 717 to 1,024 s each on 16 vCPUs (Intel Xeon)."]}